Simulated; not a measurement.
{"guest": "Br", "face": "CoSi₂(111)", "about": "Br in place of Co, from the face inwards. That bears on whether it gathers at the face of a growing film of CoSi2, or is buried in it. The face was cut from the crystal with a = 5.35 Å, with Si outermost. ", "method": "Plane-wave PAW DFT in VASP 6.6.1, with its usual datasets at 450 eV. rev-vdW-DF2 made the structures, from the proposals of the learned potential PET-MAD. RPBE, BEEF-vdW and r²SCAN+rVV10 are single points on those, with all lengths scaled to each one's own lattice. The face is an ideal one, in a small cell with no other defect, and energies are electronic unless they say otherwise. The slab is Co16Si32, 10.7 Å thick with its lowest 12 atoms held, in a cell of 0.50 nm² by 24.3 Å. Its k-mesh is 3×3 for structures and 5×5 for energies, which are extrapolated from a Gaussian smearing of 0.2 eV, and have a dipole correction. The slab's runs have no spin, and each state was tested for a magnet from one start in rev-vdW-DF2. Against rev-vdW-DF2's, lengths are +0.7% in RPBE, +0.2% in BEEF-vdW, -0.7% in r²SCAN+rVV10. The guest is counted from HBr less ½ H2, in the gas, and the atom that it replaces from ferromagnetic solid Co, which needn't be in equilibrium with this compound.", "search": "One Co atom was replaced in each of 2 of its planes. At each site, PET-MAD relaxed 32 starts up to 1.5 Å off the site, and DFT the lowest one or two that stayed within 2.4 Å of it and left the other atoms on theirs. Any structure in which whole planes of the film had slid was set aside, even if lower, since these values are for the unfaulted film. The guest may be lower between the atoms, on top of the face, or where a neighbour has filled the site, none of which is sought here, and nor is any barrier.", "known_errors": ["Our check against measurements, mostly quoted ones, had only lone atoms in pure metals, with no halogen and only two on a lattice site. It added the interstitials' zero-point energies. For the deepest H's energy against the enthalpy of solution in the bulk, in 14 cases (H), rev-vdW-DF2 was off by a mean 0.11 eV (24% of their mean size), and by 21% in the changes between them, which met our mark. The first figure is 42% in RPBE, 52% in BEEF-vdW and 23% in r²SCAN+rVV10. For the face's state against the deepest, beside the enthalpy of segregation, in 15 cases (C, S, Si and H), rev-vdW-DF2 was off by a mean 0.29 eV (23% of their mean size), and by 56% in the changes between them, which missed our mark. The first figure is 25% in RPBE, 25% in BEEF-vdW and 30% in r²SCAN+rVV10. Those on a lattice site were off by 0.70 eV (50%) and 0.75 eV (79%), against measurements that we had marked beforehand as weak.", "In random samples, the differences between a case's states and tops moved by a mean 0.01 eV (1% of their mean size) and at most 0.10 eV, in 174 cases, with two more k-points each way in rev-vdW-DF2. Lone atoms' formation energies then moved by a mean 0.01 eV (1% of their mean size) and at most 0.14 eV, in 171 cases. The Bader charges' grid wasn't tested.", "Our DFT code, a second code with its own datasets, differed on the energies between states and tops by a mean 0.02 eV (1% of their mean size) and at most 0.14 eV, in 122 cases, and in r²SCAN+rVV10 by a mean 0.02 eV (1% of their mean size) and at most 0.15 eV, in 122 cases. It didn't repeat the formation energies.", "On lattice sites, a larger slab moved those differences in rev-vdW-DF2 by a mean 0.11 eV (13% of their mean size) and at most 0.53 eV, in 18 cases, and the formation energies by a mean 0.09 eV (5% of their mean size) and at most 0.59 eV, in 20 cases.", "Between the atoms, a larger slab moved those differences in rev-vdW-DF2 by a mean 0.08 eV (4% of their mean size) and at most 0.37 eV, in 9 cases, and the formation energies by a mean 0.05 eV (4% of their mean size) and at most 0.20 eV, in 9 cases.", "With three times the starts, on the same potential, 1 of 119 states and 1 of 15 tops were new or over 0.05 eV lower."], "sites": [{"site_under_the_outermost_atoms_Å": 0.7, "outcome": "No minimum was found with the guest on that site. DFT's starts ended 3 with the guest over 2.4 Å from the site."}, {"site_under_the_outermost_atoms_Å": 3.8, "the_guest_lies": "in the site", "formation_energy_eV": {"rev-vdW-DF2": 3.91, "RPBE": 4.41, "BEEF-vdW": 4.29, "r²SCAN+rVV10": 4.1, "range": "0.50 eV, 12% of their mean size", "signs": "agree"}, "in_rev-vdW-DF2": {"move_off_the_site_Å": 0.29, "height_over_the_clean_face's_outermost_atoms_Å": -3.48, "nearest_neighbours_Å": {"Si": [2.64, 2.64, 2.64, 2.71, 2.71, 2.71, 2.86, 2.89]}, "bader_charge_e": -0.69, "largest_move_of_a_film_atom_Å": 0.87, "it_and_its_neighbours_Å": "Br 0.00 0.00 -3.48; Si 0.00 2.50 -2.63; Si 2.17 -1.25 -2.63; Si -2.17 -1.25 -2.63; Si 2.15 1.24 -4.56; Si -2.15 1.24 -4.56; Si 0.00 -2.48 -4.56; Si 0.00 0.00 -6.34; Si 0.00 0.00 -0.60"}}], "run_times": ["rev-vdW-DF2 single points on a crystal at several volumes in VASP, 2 runs (2 to 3 atoms): 390 to 432 s each on 16 vCPUs (AMD EPYC).", "RPBE single points on a crystal at several volumes in VASP, 2 runs (2 to 3 atoms): 37 to 76 s each on 16 vCPUs (AMD EPYC).", "BEEF-vdW single points on a crystal at several volumes in VASP, 2 runs (2 to 3 atoms): 399 to 445 s each on 16 vCPUs (AMD EPYC).", "r²SCAN+rVV10 single points on a crystal at several volumes in VASP, 2 runs (2 to 3 atoms): 148 to 214 s each on 16 vCPUs (AMD EPYC).", "a search with the learned potential PET-MAD, 3 runs (48 atoms): 49 to 92 s each on 16 vCPUs (AMD EPYC).", "rev-vdW-DF2 relaxation of a slab in VASP, with the learned potential PET-MAD choosing the steps, 6 runs (48 atoms): 300 to 1,282 s each on 16 vCPUs (AMD EPYC, Intel Xeon).", "rev-vdW-DF2 single point on a slab in VASP, with Bader's charges by critic2, 2 runs (48 atoms): 476 to 617 s each on 16 vCPUs (AMD EPYC).", "RPBE, BEEF-vdW and r²SCAN+rVV10 single points on a slab in VASP, 2 runs (48 atoms): 1,640 to 1,797 s each on 16 vCPUs (AMD EPYC).", "rev-vdW-DF2 test for spin in VASP, 2 runs (48 atoms): 543 to 657 s each on 16 vCPUs (AMD EPYC, Intel Xeon).", "rev-vdW-DF2 relaxation of a molecule, and its single points in four functionals, in VASP, 2 runs (2 atoms): 132 to 145 s each on 16 vCPUs (AMD EPYC)."]}